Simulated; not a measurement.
{"formula": "KZnF3", "space_group": "Pm-3m", "property": "the elastic constants, and the bulk, shear and Young's moduli, in a hybrid", "method": {"name": "small strains in a hybrid, starting from the crystal as relaxed in B3LYP", "program": "dft", "run_in": "B3LYP", "as_run": ["The DFT code strained the relaxed crystal in B3LYP. Its stresses are corrected for a coarse k-mesh by runs of r²SCAN."], "in_general": "The crystal is strained slightly along each independent direction, in the hybrid that relaxed it and its own magnetic order. Each cell's atoms are relaxed on a coarse k-mesh, and r²SCAN's change of stress on a fine one corrects for that, except in a magnetic or correlated insulator, or where a strain nearly closes r²SCAN's gap. The moduli are Hill's means at 0 K. The DFT code relaxes the crystal and each strained cell's atoms, and gives the stresses. Our own scripts combine them and fit the constants."}, "notes": ["The DFT code strained the relaxed crystal in B3LYP. Its stresses are corrected for a coarse k-mesh by runs of r²SCAN."], "structure": {"cell": {"a": 4.106}, "sites": [["K", "1a", 0, 0, 0], ["Zn", "1b", 0.5, 0.5, 0.5], ["F", "3c", 0, 0.5, 0.5]], "relaxed_in": "B3LYP", "starting_structure": "a measured one from the Crystallography Open Database"}, "values": {"bulk_modulus_in_GPa": 75, "shear_modulus_in_GPa": 35, "Young's_modulus_in_GPa": 92}, "notes_on_the_results": {"notes": ["Elastic constants in GPa (atoms relaxed under strains of about 1%): C₁₁ = 124, C₁₂ = 50.7, C₄₄ = 34.8.", "A polycrystal, by Hill's mean: bulk modulus 75.0 GPa, shear modulus 35.4 GPa, Young's modulus 91.8 GPa, Poisson's ratio 0.30.", "Held at B3LYP's lattice and not its own, and with its atoms relaxed, r²SCAN gives a bulk modulus of 68.7 GPa and a shear modulus of 35.3 GPa."]}, "run_times": {"this_calculation": ["r²SCAN relaxation in a fixed cell for the elastic constants, 3 runs (5 atoms, 256 k-points, 1 step): 4 to 7 s each on 4 vCPUs (AMD EPYC), summing to 16 s.", "B3LYP relaxation in a fixed cell for the elastic constants, 2 runs (5 atoms, 54 k-points, 1 step): 6 to 13 s each on 16 vCPUs (Intel Xeon).", "r²SCAN single point for the elastic constants, 4 runs (5 atoms): from 1 s (54 k-points) to 3 s (256 k-points) on 4 vCPUs, summing to 9 s.", "Together these used 6.7 vCPU-minutes."]}}